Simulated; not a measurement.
{"series": "A molecule breaks one of a surface atom's bonds (the etchant: H₂O; the surface: amorphous Si₃N₄ with 4.3 NH₂ and 4.3 NH per nm²; the site: 3; the bond: to *N (a back bond); the atom's end groups: (OH)₃; the atom's bonds to the solid: 1; the earlier steps: 2 × H₂O)", "what_changes": "the proton's relay", "about": "These values are gathered from the members' own records, and the series may have further members that aren't given here. A pair of members is compared in the methods that have both. The methods disagree on it if two put it in opposite orders, each by more than any stated margin, and it's otherwise too close to tell if one is within that margin. Signs are counted likewise. A percentage is null where the mean size is within the margin. Agreement between methods doesn't show that they're right.", "quantities": [{"quantity": "the barrier from the lowest earlier minimum on the surface to the saddle, in eV", "methods_and_checks": [{"for": ["H₂O", "a group of the surface"], "about": "Plane-wave PAW DFT on slabs in VASP 6.6.1, with no zero-point terms. A learned potential proposed the structures, r²SCAN+rVV10 converged them, and any other method is a single point on those. Where 17 saddles from the same search were set against experiments, mostly for small molecules on silicon and metals, r²SCAN+rVV10's energy from the gas was off by 0.38 eV on average (70% of their mean size), and too low in 16. Against seven measured activation energies of eliminations from silanes, halodisilanes and germanes in the gas, r²SCAN+rVV10 with zero-point terms was off by 0.18 eV on average (8%), and missed our mark on the changes between like reactions (0.28 eV off, or about 100% of their mean size). On those molecules ωB97M-V (7%) and CCSD(T) (5%) met our marks. The highest step of one atom's removal didn't predict the measured activation energies of eight whole etches of Si and SiO₂, and missed our mark. Three of those, all by halogens or their atoms, had a stage for which no path to a stable product was found, and the other five were off by 0.8 eV on average (about 80%). These checks, and any counts of repeated searches, are from calculations in our DFT code, another code. The quickest 26 of 28 steps that were searched afresh in both codes had the same sort of outcome, though in one a search found only a part of the path. Their r²SCAN+rVV10 barriers and other energies differed by a mean 0.018 eV (under 2%), and by at most 0.05 eV but for two reaction energies (0.13 and 0.28 eV), whose searches probably found different products. The other 2 weren't compared. RPBE has no dispersion term, so can put a state that dispersion binds, as it does a large adsorbed molecule, far too high. The methods' agreement is therefore also counted without it."}, {"for": ["none"], "about": "Plane-wave PAW DFT on slabs in VASP 6.6.1, with no zero-point terms. A learned potential proposed the structures, r²SCAN+rVV10 converged them, and any other method is a single point on those. Where 17 saddles from the same search were set against experiments, mostly for small molecules on silicon and metals, r²SCAN+rVV10's energy from the gas was off by 0.38 eV on average (70% of their mean size), and too low in 16. Against seven measured activation energies of eliminations from silanes, halodisilanes and germanes in the gas, r²SCAN+rVV10 with zero-point terms was off by 0.18 eV on average (8%), and missed our mark on the changes between like reactions (0.28 eV off, or about 100% of their mean size). On those molecules ωB97M-V (7%) and CCSD(T) (5%) met our marks. The highest step of one atom's removal didn't predict the measured activation energies of eight whole etches of Si and SiO₂, and missed our mark. Three of those, all by halogens or their atoms, had a stage for which no path to a stable product was found, and the other five were off by 0.8 eV on average (about 80%). These checks, and any counts of repeated searches, are from calculations in our DFT code, another code. The quickest 26 of 28 steps that were searched afresh in both codes had the same sort of outcome, though in one a search found only a part of the path. Their r²SCAN+rVV10 barriers and other energies differed by a mean 0.018 eV (under 2%), and by at most 0.05 eV but for two reaction energies (0.13 and 0.28 eV), whose searches probably found different products. The other 2 weren't compared. RPBE has no dispersion term, so can put a state that dispersion binds, as it does a large adsorbed molecule, far too high. The methods' agreement is therefore also counted without it. A value “on a cluster” is a hybrid's on the slab, corrected to the named method on a cluster that is cut from it, and so isn't independent of that hybrid's."}], "members": [{"member": "H₂O", "note": "Its own record lists a doubt. A proton is held on the way by the surface's own N, so the surface helps this path as a base or a relay would. The relay gives its proton to a neighbouring NH₂, and the highest saddle is that proton's shift after the bond has parted, without the relay. ", "r²SCAN+rVV10": 1.46, "HSE06-D3(BJ)": 1.52, "rev-vdW-DF2": 1.41, "RPBE": 1.33}, {"member": "a group of the surface", "note": "Its own record lists a doubt.", "r²SCAN+rVV10": 1.38, "HSE06-D3(BJ)": 1.45, "rev-vdW-DF2": 1.31, "RPBE": 1.23}, {"member": "none", "note": "Its own record lists a doubt.", "r²SCAN+rVV10": 1.66, "CCSD(T) on a cluster": 1.89, "HSE06-D3(BJ)": 1.78, "rev-vdW-DF2": 1.61, "RPBE": 1.81, "ωB97M-V on a cluster": 1.82}], "agreement": {"margin": 0.03, "all methods but RPBE and CCSD(T) on a cluster and ωB97M-V on a cluster": {"on_each_member's_sign": {"agree": 3, "disagree": 0}, "on_each_pair's_order": {"agree": 3, "disagree": 0}}, "all methods": {"on_each_member's_sign": {"agree": 3, "disagree": 0}, "on_each_pair's_order": {"agree": 3, "disagree": 0}}, "HSE06-D3(BJ) against r²SCAN+rVV10": {"on_each_member's_sign": {"agree": 3, "disagree": 0}, "on_each_pair's_order": {"agree": 3, "disagree": 0}, "mean_difference": 0.0833, "mean_absolute_difference_as_percent_of_the_mean_size": 5.6, "mean_absolute_difference_in_changes_between_members_as_percent_of_their_mean_size": 21.4}, "rev-vdW-DF2 against r²SCAN+rVV10": {"on_each_member's_sign": {"agree": 3, "disagree": 0}, "on_each_pair's_order": {"agree": 3, "disagree": 0}, "mean_difference": -0.0567, "mean_absolute_difference_as_percent_of_the_mean_size": 3.8, "mean_absolute_difference_in_changes_between_members_as_percent_of_their_mean_size": 7.1}, "RPBE against r²SCAN+rVV10": {"on_each_member's_sign": {"agree": 3, "disagree": 0}, "on_each_pair's_order": {"agree": 3, "disagree": 0}, "mean_difference": -0.0433, "mean_absolute_difference_as_percent_of_the_mean_size": 9.6, "mean_absolute_difference_in_changes_between_members_as_percent_of_their_mean_size": 107.1}}}, {"quantity": "the largest rise on the whole way from the reactants to the products, any desorption included, in eV", "methods_and_checks": [{"for": ["H₂O", "a group of the surface"], "about": "Plane-wave PAW DFT on slabs in VASP 6.6.1, with no zero-point terms. A learned potential proposed the structures, r²SCAN+rVV10 converged them, and any other method is a single point on those. Where 17 saddles from the same search were set against experiments, mostly for small molecules on silicon and metals, r²SCAN+rVV10's energy from the gas was off by 0.38 eV on average (70% of their mean size), and too low in 16. Against seven measured activation energies of eliminations from silanes, halodisilanes and germanes in the gas, r²SCAN+rVV10 with zero-point terms was off by 0.18 eV on average (8%), and missed our mark on the changes between like reactions (0.28 eV off, or about 100% of their mean size). On those molecules ωB97M-V (7%) and CCSD(T) (5%) met our marks. The highest step of one atom's removal didn't predict the measured activation energies of eight whole etches of Si and SiO₂, and missed our mark. Three of those, all by halogens or their atoms, had a stage for which no path to a stable product was found, and the other five were off by 0.8 eV on average (about 80%). These checks, and any counts of repeated searches, are from calculations in our DFT code, another code. The quickest 26 of 28 steps that were searched afresh in both codes had the same sort of outcome, though in one a search found only a part of the path. Their r²SCAN+rVV10 barriers and other energies differed by a mean 0.018 eV (under 2%), and by at most 0.05 eV but for two reaction energies (0.13 and 0.28 eV), whose searches probably found different products. The other 2 weren't compared. RPBE has no dispersion term, so can put a state that dispersion binds, as it does a large adsorbed molecule, far too high. The methods' agreement is therefore also counted without it."}, {"for": ["none"], "about": "Plane-wave PAW DFT on slabs in VASP 6.6.1, with no zero-point terms. A learned potential proposed the structures, r²SCAN+rVV10 converged them, and any other method is a single point on those. Where 17 saddles from the same search were set against experiments, mostly for small molecules on silicon and metals, r²SCAN+rVV10's energy from the gas was off by 0.38 eV on average (70% of their mean size), and too low in 16. Against seven measured activation energies of eliminations from silanes, halodisilanes and germanes in the gas, r²SCAN+rVV10 with zero-point terms was off by 0.18 eV on average (8%), and missed our mark on the changes between like reactions (0.28 eV off, or about 100% of their mean size). On those molecules ωB97M-V (7%) and CCSD(T) (5%) met our marks. The highest step of one atom's removal didn't predict the measured activation energies of eight whole etches of Si and SiO₂, and missed our mark. Three of those, all by halogens or their atoms, had a stage for which no path to a stable product was found, and the other five were off by 0.8 eV on average (about 80%). These checks, and any counts of repeated searches, are from calculations in our DFT code, another code. The quickest 26 of 28 steps that were searched afresh in both codes had the same sort of outcome, though in one a search found only a part of the path. Their r²SCAN+rVV10 barriers and other energies differed by a mean 0.018 eV (under 2%), and by at most 0.05 eV but for two reaction energies (0.13 and 0.28 eV), whose searches probably found different products. The other 2 weren't compared. RPBE has no dispersion term, so can put a state that dispersion binds, as it does a large adsorbed molecule, far too high. The methods' agreement is therefore also counted without it. A value “on a cluster” is a hybrid's on the slab, corrected to the named method on a cluster that is cut from it, and so isn't independent of that hybrid's."}], "members": [{"member": "H₂O", "note": "Its own record lists a doubt. It includes the relay's own desorption. A proton is held on the way by the surface's own N, so the surface helps this path as a base or a relay would. The relay gives its proton to a neighbouring NH₂, and the highest saddle is that proton's shift after the bond has parted, without the relay. ", "r²SCAN+rVV10": 1.74, "HSE06-D3(BJ)": 1.75, "rev-vdW-DF2": 1.64, "RPBE": 1.33}, {"member": "a group of the surface", "note": "Its own record lists a doubt.", "r²SCAN+rVV10": 1.38, "HSE06-D3(BJ)": 1.45, "rev-vdW-DF2": 1.31, "RPBE": 1.23}, {"member": "none", "note": "Its own record lists a doubt.", "r²SCAN+rVV10": 1.66, "CCSD(T) on a cluster": 1.89, "HSE06-D3(BJ)": 1.78, "rev-vdW-DF2": 1.61, "RPBE": 1.81, "ωB97M-V on a cluster": 1.82}], "agreement": {"margin": 0.03, "all methods but RPBE and CCSD(T) on a cluster and ωB97M-V on a cluster": {"on_each_member's_sign": {"agree": 3, "disagree": 0}, "on_each_pair's_order": {"agree": 2, "disagree": 0, "too_close_to_tell": 1}}, "all methods": {"on_each_member's_sign": {"agree": 3, "disagree": 0}, "on_each_pair's_order": {"agree": 2, "disagree": 1}}, "HSE06-D3(BJ) against r²SCAN+rVV10": {"on_each_member's_sign": {"agree": 3, "disagree": 0}, "on_each_pair's_order": {"agree": 2, "disagree": 0, "too_close_to_tell": 1}, "mean_difference": 0.0667, "mean_absolute_difference_as_percent_of_the_mean_size": 4.2, "mean_absolute_difference_in_changes_between_members_as_percent_of_their_mean_size": 30.6}, "rev-vdW-DF2 against r²SCAN+rVV10": {"on_each_member's_sign": {"agree": 3, "disagree": 0}, "on_each_pair's_order": {"agree": 2, "disagree": 0, "too_close_to_tell": 1}, "mean_difference": -0.0733, "mean_absolute_difference_as_percent_of_the_mean_size": 4.6, "mean_absolute_difference_in_changes_between_members_as_percent_of_their_mean_size": 13.9}, "RPBE against r²SCAN+rVV10": {"on_each_member's_sign": {"agree": 3, "disagree": 0}, "on_each_pair's_order": {"agree": 2, "disagree": 1}, "mean_difference": -0.137, "mean_absolute_difference_as_percent_of_the_mean_size": 14.9, "mean_absolute_difference_in_changes_between_members_as_percent_of_their_mean_size": 155.6}}}, {"quantity": "the saddle's energy from the gas, in eV", "methods_and_checks": [{"for": ["H₂O", "a group of the surface"], "about": "Plane-wave PAW DFT on slabs in VASP 6.6.1, with no zero-point terms. A learned potential proposed the structures, r²SCAN+rVV10 converged them, and any other method is a single point on those. Where 17 saddles from the same search were set against experiments, mostly for small molecules on silicon and metals, r²SCAN+rVV10's energy from the gas was off by 0.38 eV on average (70% of their mean size), and too low in 16. Against seven measured activation energies of eliminations from silanes, halodisilanes and germanes in the gas, r²SCAN+rVV10 with zero-point terms was off by 0.18 eV on average (8%), and missed our mark on the changes between like reactions (0.28 eV off, or about 100% of their mean size). On those molecules ωB97M-V (7%) and CCSD(T) (5%) met our marks. The highest step of one atom's removal didn't predict the measured activation energies of eight whole etches of Si and SiO₂, and missed our mark. Three of those, all by halogens or their atoms, had a stage for which no path to a stable product was found, and the other five were off by 0.8 eV on average (about 80%). These checks, and any counts of repeated searches, are from calculations in our DFT code, another code. The quickest 26 of 28 steps that were searched afresh in both codes had the same sort of outcome, though in one a search found only a part of the path. Their r²SCAN+rVV10 barriers and other energies differed by a mean 0.018 eV (under 2%), and by at most 0.05 eV but for two reaction energies (0.13 and 0.28 eV), whose searches probably found different products. The other 2 weren't compared. RPBE has no dispersion term, so can put a state that dispersion binds, as it does a large adsorbed molecule, far too high. The methods' agreement is therefore also counted without it."}, {"for": ["none"], "about": "Plane-wave PAW DFT on slabs in VASP 6.6.1, with no zero-point terms. A learned potential proposed the structures, r²SCAN+rVV10 converged them, and any other method is a single point on those. Where 17 saddles from the same search were set against experiments, mostly for small molecules on silicon and metals, r²SCAN+rVV10's energy from the gas was off by 0.38 eV on average (70% of their mean size), and too low in 16. Against seven measured activation energies of eliminations from silanes, halodisilanes and germanes in the gas, r²SCAN+rVV10 with zero-point terms was off by 0.18 eV on average (8%), and missed our mark on the changes between like reactions (0.28 eV off, or about 100% of their mean size). On those molecules ωB97M-V (7%) and CCSD(T) (5%) met our marks. The highest step of one atom's removal didn't predict the measured activation energies of eight whole etches of Si and SiO₂, and missed our mark. Three of those, all by halogens or their atoms, had a stage for which no path to a stable product was found, and the other five were off by 0.8 eV on average (about 80%). These checks, and any counts of repeated searches, are from calculations in our DFT code, another code. The quickest 26 of 28 steps that were searched afresh in both codes had the same sort of outcome, though in one a search found only a part of the path. Their r²SCAN+rVV10 barriers and other energies differed by a mean 0.018 eV (under 2%), and by at most 0.05 eV but for two reaction energies (0.13 and 0.28 eV), whose searches probably found different products. The other 2 weren't compared. RPBE has no dispersion term, so can put a state that dispersion binds, as it does a large adsorbed molecule, far too high. The methods' agreement is therefore also counted without it. A value “on a cluster” is a hybrid's on the slab, corrected to the named method on a cluster that is cut from it, and so isn't independent of that hybrid's."}], "members": [{"member": "H₂O", "note": "Its own record lists a doubt. A proton is held on the way by the surface's own N, so the surface helps this path as a base or a relay would. The relay gives its proton to a neighbouring NH₂, and the highest saddle is that proton's shift after the bond has parted, without the relay. ", "r²SCAN+rVV10": 0.14, "HSE06-D3(BJ)": 0.27, "rev-vdW-DF2": 0.18, "RPBE": 0.88}, {"member": "a group of the surface", "note": "Its own record lists a doubt.", "r²SCAN+rVV10": 0.78, "HSE06-D3(BJ)": 0.88, "rev-vdW-DF2": 0.76, "RPBE": 1.02}, {"member": "none", "note": "Its own record lists a doubt.", "r²SCAN+rVV10": 1.06, "CCSD(T) on a cluster": 1.33, "HSE06-D3(BJ)": 1.2, "rev-vdW-DF2": 1.06, "RPBE": 1.6, "ωB97M-V on a cluster": 1.26}], "agreement": {"margin": 0.03, "all methods but RPBE and CCSD(T) on a cluster and ωB97M-V on a cluster": {"on_each_member's_sign": {"agree": 3, "disagree": 0}, "on_each_pair's_order": {"agree": 3, "disagree": 0}}, "all methods": {"on_each_member's_sign": {"agree": 3, "disagree": 0}, "on_each_pair's_order": {"agree": 3, "disagree": 0}}, "HSE06-D3(BJ) against r²SCAN+rVV10": {"on_each_member's_sign": {"agree": 3, "disagree": 0}, "on_each_pair's_order": {"agree": 3, "disagree": 0}, "mean_difference": 0.123, "mean_absolute_difference_as_percent_of_the_mean_size": 18.7, "mean_absolute_difference_in_changes_between_members_as_percent_of_their_mean_size": 4.3}, "rev-vdW-DF2 against r²SCAN+rVV10": {"on_each_member's_sign": {"agree": 3, "disagree": 0}, "on_each_pair's_order": {"agree": 3, "disagree": 0}, "mean_difference": 0.00667, "mean_absolute_difference_as_percent_of_the_mean_size": 3.0, "mean_absolute_difference_in_changes_between_members_as_percent_of_their_mean_size": 6.5}, "RPBE against r²SCAN+rVV10": {"on_each_member's_sign": {"agree": 3, "disagree": 0}, "on_each_pair's_order": {"agree": 3, "disagree": 0}, "mean_difference": 0.507, "mean_absolute_difference_as_percent_of_the_mean_size": 76.8, "mean_absolute_difference_in_changes_between_members_as_percent_of_their_mean_size": 54.3}}}, {"quantity": "the adsorption energy, in eV", "methods_and_checks": [{"for": ["H₂O", "a group of the surface"], "about": "Plane-wave PAW DFT on slabs in VASP 6.6.1, with no zero-point terms. A learned potential proposed the structures, r²SCAN+rVV10 converged them, and any other method is a single point on those. Where 17 saddles from the same search were set against experiments, mostly for small molecules on silicon and metals, r²SCAN+rVV10's energy from the gas was off by 0.38 eV on average (70% of their mean size), and too low in 16. Against seven measured activation energies of eliminations from silanes, halodisilanes and germanes in the gas, r²SCAN+rVV10 with zero-point terms was off by 0.18 eV on average (8%), and missed our mark on the changes between like reactions (0.28 eV off, or about 100% of their mean size). On those molecules ωB97M-V (7%) and CCSD(T) (5%) met our marks. The highest step of one atom's removal didn't predict the measured activation energies of eight whole etches of Si and SiO₂, and missed our mark. Three of those, all by halogens or their atoms, had a stage for which no path to a stable product was found, and the other five were off by 0.8 eV on average (about 80%). These checks, and any counts of repeated searches, are from calculations in our DFT code, another code. The quickest 26 of 28 steps that were searched afresh in both codes had the same sort of outcome, though in one a search found only a part of the path. Their r²SCAN+rVV10 barriers and other energies differed by a mean 0.018 eV (under 2%), and by at most 0.05 eV but for two reaction energies (0.13 and 0.28 eV), whose searches probably found different products. The other 2 weren't compared. RPBE has no dispersion term, so can put a state that dispersion binds, as it does a large adsorbed molecule, far too high. The methods' agreement is therefore also counted without it."}, {"for": ["none"], "about": "Plane-wave PAW DFT on slabs in VASP 6.6.1, with no zero-point terms. A learned potential proposed the structures, r²SCAN+rVV10 converged them, and any other method is a single point on those. Where 17 saddles from the same search were set against experiments, mostly for small molecules on silicon and metals, r²SCAN+rVV10's energy from the gas was off by 0.38 eV on average (70% of their mean size), and too low in 16. Against seven measured activation energies of eliminations from silanes, halodisilanes and germanes in the gas, r²SCAN+rVV10 with zero-point terms was off by 0.18 eV on average (8%), and missed our mark on the changes between like reactions (0.28 eV off, or about 100% of their mean size). On those molecules ωB97M-V (7%) and CCSD(T) (5%) met our marks. The highest step of one atom's removal didn't predict the measured activation energies of eight whole etches of Si and SiO₂, and missed our mark. Three of those, all by halogens or their atoms, had a stage for which no path to a stable product was found, and the other five were off by 0.8 eV on average (about 80%). These checks, and any counts of repeated searches, are from calculations in our DFT code, another code. The quickest 26 of 28 steps that were searched afresh in both codes had the same sort of outcome, though in one a search found only a part of the path. Their r²SCAN+rVV10 barriers and other energies differed by a mean 0.018 eV (under 2%), and by at most 0.05 eV but for two reaction energies (0.13 and 0.28 eV), whose searches probably found different products. The other 2 weren't compared. RPBE has no dispersion term, so can put a state that dispersion binds, as it does a large adsorbed molecule, far too high. The methods' agreement is therefore also counted without it. A value “on a cluster” is a hybrid's on the slab, corrected to the named method on a cluster that is cut from it, and so isn't independent of that hybrid's."}], "members": [{"member": "H₂O", "note": "Its own record lists a doubt.", "r²SCAN+rVV10": -1.33, "HSE06-D3(BJ)": -1.25, "rev-vdW-DF2": -1.22, "RPBE": -0.45}, {"member": "a group of the surface", "note": "Its own record lists a doubt.", "r²SCAN+rVV10": -0.59, "HSE06-D3(BJ)": -0.58, "rev-vdW-DF2": -0.55, "RPBE": -0.21}, {"member": "none", "note": "Its own record lists a doubt.", "r²SCAN+rVV10": -0.59, "CCSD(T) on a cluster": -0.56, "HSE06-D3(BJ)": -0.58, "rev-vdW-DF2": -0.55, "RPBE": -0.21, "ωB97M-V on a cluster": -0.56}], "agreement": {"margin": 0.03, "all methods but RPBE and CCSD(T) on a cluster and ωB97M-V on a cluster": {"on_each_member's_sign": {"agree": 3, "disagree": 0}, "on_each_pair's_order": {"agree": 2, "disagree": 0, "too_close_to_tell": 1}}, "all methods": {"on_each_member's_sign": {"agree": 3, "disagree": 0}, "on_each_pair's_order": {"agree": 2, "disagree": 0, "too_close_to_tell": 1}}, "HSE06-D3(BJ) against r²SCAN+rVV10": {"on_each_member's_sign": {"agree": 3, "disagree": 0}, "on_each_pair's_order": {"agree": 2, "disagree": 0, "too_close_to_tell": 1}, "mean_difference": 0.0333, "mean_absolute_difference_as_percent_of_the_mean_size": 4.0, "mean_absolute_difference_in_changes_between_members_as_percent_of_their_mean_size": 9.5}, "rev-vdW-DF2 against r²SCAN+rVV10": {"on_each_member's_sign": {"agree": 3, "disagree": 0}, "on_each_pair's_order": {"agree": 2, "disagree": 0, "too_close_to_tell": 1}, "mean_difference": 0.0633, "mean_absolute_difference_as_percent_of_the_mean_size": 7.6, "mean_absolute_difference_in_changes_between_members_as_percent_of_their_mean_size": 9.5}, "RPBE against r²SCAN+rVV10": {"on_each_member's_sign": {"agree": 3, "disagree": 0}, "on_each_pair's_order": {"agree": 2, "disagree": 0, "too_close_to_tell": 1}, "mean_difference": 0.547, "mean_absolute_difference_as_percent_of_the_mean_size": 65.3, "mean_absolute_difference_in_changes_between_members_as_percent_of_their_mean_size": 67.6}}}, {"quantity": "the reaction energy, in eV", "methods_and_checks": [{"for": ["H₂O", "a group of the surface"], "about": "Plane-wave PAW DFT on slabs in VASP 6.6.1, with no zero-point terms. A learned potential proposed the structures, r²SCAN+rVV10 converged them, and any other method is a single point on those. Where 17 saddles from the same search were set against experiments, mostly for small molecules on silicon and metals, r²SCAN+rVV10's energy from the gas was off by 0.38 eV on average (70% of their mean size), and too low in 16. Against seven measured activation energies of eliminations from silanes, halodisilanes and germanes in the gas, r²SCAN+rVV10 with zero-point terms was off by 0.18 eV on average (8%), and missed our mark on the changes between like reactions (0.28 eV off, or about 100% of their mean size). On those molecules ωB97M-V (7%) and CCSD(T) (5%) met our marks. The highest step of one atom's removal didn't predict the measured activation energies of eight whole etches of Si and SiO₂, and missed our mark. Three of those, all by halogens or their atoms, had a stage for which no path to a stable product was found, and the other five were off by 0.8 eV on average (about 80%). These checks, and any counts of repeated searches, are from calculations in our DFT code, another code. The quickest 26 of 28 steps that were searched afresh in both codes had the same sort of outcome, though in one a search found only a part of the path. Their r²SCAN+rVV10 barriers and other energies differed by a mean 0.018 eV (under 2%), and by at most 0.05 eV but for two reaction energies (0.13 and 0.28 eV), whose searches probably found different products. The other 2 weren't compared. RPBE has no dispersion term, so can put a state that dispersion binds, as it does a large adsorbed molecule, far too high. The methods' agreement is therefore also counted without it. A relay comes back unchanged, so it can't change this energy. Any differences here only show which forms of the surface and the product each case's search found."}, {"for": ["none"], "about": "Plane-wave PAW DFT on slabs in VASP 6.6.1, with no zero-point terms. A learned potential proposed the structures, r²SCAN+rVV10 converged them, and any other method is a single point on those. Where 17 saddles from the same search were set against experiments, mostly for small molecules on silicon and metals, r²SCAN+rVV10's energy from the gas was off by 0.38 eV on average (70% of their mean size), and too low in 16. Against seven measured activation energies of eliminations from silanes, halodisilanes and germanes in the gas, r²SCAN+rVV10 with zero-point terms was off by 0.18 eV on average (8%), and missed our mark on the changes between like reactions (0.28 eV off, or about 100% of their mean size). On those molecules ωB97M-V (7%) and CCSD(T) (5%) met our marks. The highest step of one atom's removal didn't predict the measured activation energies of eight whole etches of Si and SiO₂, and missed our mark. Three of those, all by halogens or their atoms, had a stage for which no path to a stable product was found, and the other five were off by 0.8 eV on average (about 80%). These checks, and any counts of repeated searches, are from calculations in our DFT code, another code. The quickest 26 of 28 steps that were searched afresh in both codes had the same sort of outcome, though in one a search found only a part of the path. Their r²SCAN+rVV10 barriers and other energies differed by a mean 0.018 eV (under 2%), and by at most 0.05 eV but for two reaction energies (0.13 and 0.28 eV), whose searches probably found different products. The other 2 weren't compared. RPBE has no dispersion term, so can put a state that dispersion binds, as it does a large adsorbed molecule, far too high. The methods' agreement is therefore also counted without it. A value “on a cluster” is a hybrid's on the slab, corrected to the named method on a cluster that is cut from it, and so isn't independent of that hybrid's. A relay comes back unchanged, so it can't change this energy. Any differences here only show which forms of the surface and the product each case's search found."}], "members": [{"member": "H₂O", "note": "Its own record lists a doubt.", "r²SCAN+rVV10": 0.04, "HSE06-D3(BJ)": 0.15, "rev-vdW-DF2": 0.07, "RPBE": -0.84}, {"member": "a group of the surface", "note": "Its own record lists a doubt.", "r²SCAN+rVV10": 0.04, "HSE06-D3(BJ)": 0.16, "rev-vdW-DF2": 0.07, "RPBE": -0.84}, {"member": "none", "note": "Its own record lists a doubt.", "r²SCAN+rVV10": 0.04, "CCSD(T) on a cluster": 0.11, "HSE06-D3(BJ)": 0.15, "rev-vdW-DF2": 0.07, "RPBE": -0.84, "ωB97M-V on a cluster": 0.11}], "agreement": {"margin": 0.03, "all methods but RPBE and CCSD(T) on a cluster and ωB97M-V on a cluster": {"on_each_member's_sign": {"agree": 3, "disagree": 0}, "on_each_pair's_order": {"agree": 0, "disagree": 0, "too_close_to_tell": 3}}, "all methods": {"on_each_member's_sign": {"agree": 0, "disagree": 3}, "on_each_pair's_order": {"agree": 0, "disagree": 0, "too_close_to_tell": 3}}, "HSE06-D3(BJ) against r²SCAN+rVV10": {"on_each_member's_sign": {"agree": 3, "disagree": 0}, "on_each_pair's_order": {"agree": 0, "disagree": 0, "too_close_to_tell": 3}, "mean_difference": 0.113, "mean_absolute_difference_as_percent_of_the_mean_size": 283.3, "mean_absolute_difference_in_changes_between_members_as_percent_of_their_mean_size": null}, "rev-vdW-DF2 against r²SCAN+rVV10": {"on_each_member's_sign": {"agree": 3, "disagree": 0}, "on_each_pair's_order": {"agree": 0, "disagree": 0, "too_close_to_tell": 3}, "mean_difference": 0.03, "mean_absolute_difference_as_percent_of_the_mean_size": 75.0, "mean_absolute_difference_in_changes_between_members_as_percent_of_their_mean_size": null}, "RPBE against r²SCAN+rVV10": {"on_each_member's_sign": {"agree": 0, "disagree": 3}, "on_each_pair's_order": {"agree": 0, "disagree": 0, "too_close_to_tell": 3}, "mean_difference": -0.88, "mean_absolute_difference_as_percent_of_the_mean_size": 2200.0, "mean_absolute_difference_in_changes_between_members_as_percent_of_their_mean_size": null}}}]}